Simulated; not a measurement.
{"material": "Cr(110) on NaTaO₃(010) (orthorhombic perovskite structure)", "family": "metal films on oxides and halides", "design": {"metal": "Cr(110)", "substrate": "NaTaO3(010)"}, "interface": "Cr(110) on NaTaO₃(010) (orthorhombic perovskite structure)", "metal_structure": "bcc", "model": "A clean film on a clean face, at 0 K. It is strained to a common cell with at least six of its atoms to a layer, and never to a smaller one or a multiple of that, even where the two lattices match, so it usually meets the face at many different sites. The work of adhesion is the work to part them, or twice the metal's surface energy if that is less. The contact angle follows from it by the Young–Dupré equation.", "method": "r²SCAN+rVV10 with PAW at 450 eV, in our DFT code. The learned potential PET-MAD searched for the face's reconstruction and the film's placing, and DFT relaxed the lowest that it found, with the ceramic's lower half held and the film's outer layers rigid. There is no dipole correction. The ceramic's surface energy is that of the lowest reconstruction that PET-MAD found in short searches of the face's smallest cell and of larger ones, by r²SCAN+rVV10 in our DFT code, with its own PAW datasets and a smooth cutoff centred on 540 eV. It was relaxed on the slab's top, and the underside's share was taken off, so that the value is for a slab with it on both faces. A longer search might lower it. The metal's surface energy is for the film's own strain, by r²SCAN+rVV10 in our DFT code, with its own PAW datasets and a smooth cutoff centred on 480 eV. The crystal was strained in the plane as the film is, and its planes' spacing was relaxed. A slab of eight such planes, with one cell in the plane and so no room to reconstruct, was relaxed, and counted from that crystal. With no strain that method gives 3.13 J/m², against 3.13 at 450 eV in our DFT code. Each material's crystal, the ceramic's surface energy and an insulator's band edges were calculated once beforehand, and aren't among this design's timed runs. The crystals and edges are from our DFT code.", "check_against_measurements": {"summary": "The work of adhesion was compared with published wetting, mostly read at second hand (Harding 1970, Ogino 1973, Li 1992, Gladkikh 2015, and others). Nearly all is of liquid drops, whose works were divided by 0.78, the median ratio of the liquids' measured tensions to the calculated surface energies. On 46 pairs, changes were 0.73 J/m² off, against 0.84 for predicting none, but changes of substrate alone were no better than predicting none, and Fe, Co and Ni on silica came out about 1 J/m² too low. So the least change is supported only for a change of metal. A single contact angle, fitted to all pairs, does better, at 0.60. Pairs that reacted in the laboratory were left out, though some are allowed here, such as Ti on MgO. The angle was not scored, and the height and the barrier are unchecked. Three pairs that were found later, on Y₂O₃ and BaTiO₃, were missed by 0.4 to 0.6 J/m², and leave those figures nearly as they are. Only 16 of the listed crystals were compared, so the rest are unchecked, as are films of Sb, Bi and compounds.", "properties": {"work of adhesion": {"bar": "missed, with an error in a change of 0.73 J/m² where at most 0.45 was allowed, and 73% of signs right where 80% were needed", "least_change_taken_as_resolved": "0.8 J/m²"}}, "failed": {"a work of adhesion's change between two substrates": "an error in a change of 0.68 J/m², against a bar of 0.45 and 0.60 for predicting no change"}}, "warnings": ["This face is polar, so half of its outermost plane was moved to the slab's other side. A real one may be compensated otherwise.", "This method makes chromium far too magnetic, with 2.4 to 2.8 μB inside test films and a lattice constant of 2.945 Å in our DFT code, and 2.7 μB and 2.950 Å for the crystal in VASP, against a measured 0.62 μB and 2.884 Å (as quoted by Harris-Lee et al. 2021, arXiv:2103.02532). Held nonmagnetic, in cells of other strains, its surface energy was a quarter higher, and its work to part about 0.1 J/m² higher on three oxides and 1.0 higher on one nitride. So its values needn't be real chromium's.", "The pair was screened for reactions by a potential with no spin, which can miss this metal's.", "There is no Hubbard U, and no spin unless the metal is a magnet, so electrons that pass to the oxide's cations are poorly described."], "caution": "Some of these results are doubtful; see the notes after them.", "work_of_adhesion_J_per_m2": null, "work_to_part_J_per_m2": null, "work_to_part_before_sides_relax_J_per_m2": null, "work_to_part_by_PET_MAD_J_per_m2": null, "given_back_as_sides_relax_J_per_m2": null, "contact_angle_degrees": null, "metal_surface_energy_J_per_m2": 3.45, "ceramic_surface_energy_mean_of_both_faces_J_per_m2": 1.21, "first_layer_above_highest_ceramic_atom_angstrom": 1.44, "first_layer_to_nearest_ceramic_atom": {"Cr–Ta": {"least_angstrom": 2.77, "mean_angstrom": 3.55, "film_atoms": 16, "film_atoms_near_the_least": 7, "near_means_within_angstrom": 0.35}, "Cr–O": {"least_angstrom": 2.01, "mean_angstrom": 2.4, "film_atoms": 16, "film_atoms_near_the_least": 11, "near_means_within_angstrom": 0.35}, "Cr–Na": {"least_angstrom": 2.67, "mean_angstrom": 3.19, "film_atoms": 16, "film_atoms_near_the_least": 5, "near_means_within_angstrom": 0.35}}, "in_the_top_angstrom_of_a_cell_of_the_bare_face": "1 Na and 2 O, for the reconstruction under the film", "area_angstrom2": 89.7, "film_principal_strains": [-0.0213, -0.0656], "angle_as_laid_between_film_shortest_in_plane_bond_and_face_shortest_repeat_degrees": 34.0, "k_mesh": [5, 2, 1], "electron_barrier_with_HSE06_edges_eV": null, "ceramic_HSE06_gap_on_its_mesh_eV": 4.28, "barrier_range_over_the_middle_atoms_eV": null, "barrier_definition": "The bulk's HSE06 conduction edge, lined up on the electrostatic potential at the slab's middle atoms, less the slab's r²SCAN+rVV10 Fermi level. The range is the span of those atoms' line-ups. That span is between single sites of a thin, relaxed slab, and isn't the mean's error. In 173 test designs the innermost atoms alone moved the mean by at most about 0.25 eV.", "bulk_HSE06_and_r2SCAN_edges_seconds_on_16_CPUs": 293, "crystals": ["NaTaO₃ is indexed in Pnma, with a = 5.504 Å, b = 7.742 Å, c = 5.435 Å, as DFT relaxed it. It started from the Crystallography Open Database's entry 2310716, which PET-MAD relaxed first."], "structure_relaxed_by_PET_MAD": {"cell_angstrom": [[0.0, 5.504, 0.0], [-16.304, 0.0, 0.0], [0.0, 0.0, 34.363]], "elements": ["Ta", "Ta", "Ta", "O", "O", "O", "O", "O", "O", "Na", "Na", "Na", "Na", "Na", "Na", "O", "O", "O", "O", "O", "O", "O", "O", "O", "O", "O", "O", "Ta", "Ta", "Ta", "Ta", "Ta", "Ta", "O", "O", "O", "O", "O", "O", "Na", "Na", "Na", "Na", "Na", "Na", "O", "O", "O", "O", "O", "O", "O", "O", "O", "O", "O", "O", "Ta", "Ta", "Ta", "Ta", "Ta", "Ta", "O", "O", "O", "O", "O", "O", "Na", "Na", "Na", "Na", "Na", "Na", "O", "O", "O", "O", "O", "O", "O", "O", "O", "O", "O", "O", "Ta", "Ta", "Ta", "Ta", "Ta", "Ta", "O", "O", "O", "O", "O", "O", "Na", "Na", "Na", "Na", "Na", "Na", "O", "O", "O", "O", "O", "O", "O", "O", "O", "O", "O", "O", "Ta", "Ta", "Ta", "Cr", "Cr", "Cr", "Cr", "Cr", "Cr", "Cr", "Cr", "Cr", "Cr", "Cr", "Cr", "Cr", "Cr", "Cr", "Cr", "Cr", "Cr", "Cr", "Cr", "Cr", "Cr", "Cr", "Cr", "Cr", "Cr", "Cr", "Cr", "Cr", "Cr", "Cr", "Cr", "Cr", "Cr", "Cr", "Cr", "Cr", "Cr", "Cr", "Cr", "Cr", "Cr", "Cr", "Cr", "Cr", "Cr", "Cr", "Cr", "Cr", "Cr", "Cr", "Cr", "Cr", "Cr", "Cr", "Cr", "Cr", "Cr", "Cr", "Cr", "Cr", "Cr", "Cr", "Cr"], "positions_angstrom": [[-9.627, 4.029, 6.962], [-4.192, 4.029, 6.962], [-15.062, 4.029, 6.962], [-8.678, 5.152, 5.887], [-3.243, 5.152, 5.887], [-14.113, 5.152, 5.887], [-10.575, 2.871, 5.948], [-5.14, 2.871, 5.948], [-16.01, 2.871, 5.948], [-7.053, 1.205, 6.636], [-1.618, 1.205, 6.636], [-12.488, 1.205, 6.636], [-12.353, 3.98, 5.5], [-6.918, 3.98, 5.5], [-1.484, 3.98, 5.5], [-5.636, 5.275, 7.498], [-0.201, 5.275, 7.498], [-11.071, 5.275, 7.498], [-8.02, 2.97, 7.484], [-2.585, 2.97, 7.484], [-13.454, 2.97, 7.484], [-9.726, 3.884, 9.1], [-4.291, 3.884, 9.1], [-15.161, 3.884, 9.1], [-9.244, 1.133, 9.268], [-3.81, 1.133, 9.268], [-14.679, 1.133, 9.268], [-10.811, 0.085, 9.435], [-5.376, 0.085, 9.435], [-16.246, 0.085, 9.435], [-8.075, 2.81, 9.454], [-2.64, 2.81, 9.454], [-13.51, 2.81, 9.454], [-6.566, 1.579, 9.598], [-1.131, 1.579, 9.598], [-12.001, 1.579, 9.598], [-6.96, 4.309, 9.819], [-1.525, 4.309, 9.819], [-12.394, 4.309, 9.819], [-8.126, 0.162, 11.366], [-2.691, 0.162, 11.366], [-13.561, 0.162, 11.366], [-5.452, 2.945, 11.358], [-0.018, 2.945, 11.358], [-10.887, 2.945, 11.358], [-10.468, 5.394, 11.372], [-5.033, 5.394, 11.372], [-15.902, 5.394, 11.372], [-8.55, 2.685, 11.369], [-3.115, 2.685, 11.369], [-13.985, 2.685, 11.369], [-7.011, 4.342, 13.015], [-1.576, 4.342, 13.015], [-12.446, 4.342, 13.015], [-6.576, 1.59, 13.015], [-1.141, 1.59, 13.015], [-12.01, 1.59, 13.015], [-8.152, 2.752, 13.304], [-2.717, 2.752, 13.304], [-13.587, 2.752, 13.304], [-10.87, 0.0, 13.304], [-5.435, 0.0, 13.304], [0.0, 0.0, 13.304], [-9.263, 1.16, 13.592], [-3.884, 1.168, 13.595], [-14.718, 1.149, 13.516], [-9.741, 3.914, 13.636], [-4.266, 3.931, 13.631], [-15.163, 3.914, 13.648], [-8.217, 5.36, 15.277], [-2.704, 5.472, 15.253], [-13.7, 5.454, 15.314], [-10.907, 2.661, 15.286], [-5.385, 2.696, 15.296], [-16.244, 2.639, 15.335], [-5.773, -0.006, 15.309], [-0.207, 0.204, 15.313], [-11.131, 0.226, 15.261], [-7.783, 2.888, 15.274], [-2.454, 2.655, 15.306], [-13.345, 2.632, 15.318], [-9.671, 3.98, 16.926], [-4.32, 3.938, 17.149], [-15.146, 3.972, 17.069], [-9.298, 1.196, 17.259], [-3.87, 1.202, 17.329], [-14.772, 1.225, 17.426], [-10.94, 5.477, 17.149], [-5.413, 5.554, 17.196], [-16.368, 5.47, 17.251], [-8.143, 2.71, 17.156], [-2.633, 2.779, 17.221], [-13.528, 2.743, 17.258], [-6.526, 1.675, 17.243], [-1.116, 1.657, 17.516], [-11.972, 1.613, 17.494], [-7.071, 4.418, 17.677], [-1.67, 4.432, 17.088], [-12.473, 4.395, 17.077], [-9.71, 3.496, 20.377], [-4.022, 4.657, 20.26], [-14.96, 4.248, 20.332], [-4.443, 1.844, 19.851], [-15.065, 1.459, 19.669], [-9.307, 1.007, 19.769], [-10.891, 5.048, 19.219], [-5.61, 5.565, 19.252], [-16.621, 5.044, 19.281], [-8.088, 2.786, 19.215], [-2.636, 3.151, 19.331], [-13.388, 3.249, 19.265], [-8.084, 5.098, 20.977], [-2.226, 5.516, 21.366], [-13.434, 5.857, 20.672], [-5.824, 3.293, 20.996], [-0.054, 2.587, 21.042], [-11.703, 2.835, 21.426], [-6.919, 4.235, 19.768], [-1.348, 3.907, 20.495], [-12.289, 4.448, 20.336], [-17.165, 5.576, 22.847], [-13.191, 5.667, 22.677], [-9.159, 5.527, 22.704], [-21.347, 5.658, 22.958], [-17.261, 8.332, 22.863], [-13.16, 8.419, 22.832], [-8.983, 8.256, 23.002], [-21.148, 8.393, 22.731], [-19.262, 6.922, 22.718], [-15.25, 7.136, 22.708], [-10.999, 7.05, 22.723], [-7.01, 6.974, 22.935], [-19.243, 4.23, 22.81], [-15.162, 4.326, 23.006], [-11.085, 4.243, 22.781], [-6.965, 4.237, 22.532], [-19.236, 5.622, 24.779], [-15.138, 5.62, 24.787], [-11.123, 5.612, 24.771], [-7.055, 5.602, 24.756], [-19.242, 8.358, 24.817], [-15.195, 8.361, 24.766], [-11.107, 8.349, 24.777], [-6.967, 8.36, 24.756], [-17.215, 6.987, 24.769], [-13.133, 6.997, 24.72], [-9.073, 6.961, 24.789], [-21.253, 6.994, 24.777], [-17.247, 4.239, 24.788], [-13.087, 4.24, 24.766], [-9.043, 4.239, 24.752], [-21.298, 4.223, 24.757], [-17.209, 5.608, 26.78], [-13.133, 5.608, 26.78], [-9.057, 5.608, 26.78], [-21.285, 5.608, 26.78], [-17.209, 8.36, 26.78], [-13.133, 8.36, 26.78], [-9.057, 8.36, 26.78], [-21.285, 8.36, 26.78], [-19.247, 6.984, 26.78], [-15.171, 6.984, 26.78], [-11.095, 6.984, 26.78], [-7.019, 6.984, 26.78], [-19.247, 4.232, 26.78], [-15.171, 4.232, 26.78], [-11.095, 4.232, 26.78], [-7.019, 4.232, 26.78], [-19.247, 5.608, 28.863], [-15.171, 5.608, 28.863], [-11.095, 5.608, 28.863], [-7.019, 5.608, 28.863], [-19.247, 8.36, 28.863], [-15.171, 8.36, 28.863], [-11.095, 8.36, 28.863], [-7.019, 8.36, 28.863], [-17.209, 6.984, 28.863], [-13.133, 6.984, 28.863], [-9.057, 6.984, 28.863], [-21.285, 6.984, 28.863], [-17.209, 4.232, 28.863], [-13.133, 4.232, 28.863], [-9.057, 4.232, 28.863], [-21.285, 4.232, 28.863]]}, "structure_relaxed_by_DFT": {"cell_angstrom": [[0.0, 5.504, 0.0], [-16.304, 0.0, 0.0], [0.0, 0.0, 34.363]], "elements": ["Ta", "Ta", "Ta", "O", "O", "O", "O", "O", "O", "Na", "Na", "Na", "Na", "Na", "Na", "O", "O", "O", "O", "O", "O", "O", "O", "O", "O", "O", "O", "Ta", "Ta", "Ta", "Ta", "Ta", "Ta", "O", "O", "O", "O", "O", "O", "Na", "Na", "Na", "Na", "Na", "Na", "O", "O", "O", "O", "O", "O", "O", "O", "O", "O", "O", "O", "Ta", "Ta", "Ta", "Ta", "Ta", "Ta", "O", "O", "O", "O", "O", "O", "Na", "Na", "Na", "Na", "Na", "Na", "O", "O", "O", "O", "O", "O", "O", "O", "O", "O", "O", "O", "Ta", "Ta", "Ta", "Ta", "Ta", "Ta", "O", "O", "O", "O", "O", "O", "Na", "Na", "Na", "Na", "Na", "Na", "O", "O", "O", "O", "O", "O", "O", "O", "O", "O", "O", "O", "Ta", "Ta", "Ta", "Cr", "Cr", "Cr", "Cr", "Cr", "Cr", "Cr", "Cr", "Cr", "Cr", "Cr", "Cr", "Cr", "Cr", "Cr", "Cr", "Cr", "Cr", "Cr", "Cr", "Cr", "Cr", "Cr", "Cr", "Cr", "Cr", "Cr", "Cr", "Cr", "Cr", "Cr", "Cr", "Cr", "Cr", "Cr", "Cr", "Cr", "Cr", "Cr", "Cr", "Cr", "Cr", "Cr", "Cr", "Cr", "Cr", "Cr", "Cr", "Cr", "Cr", "Cr", "Cr", "Cr", "Cr", "Cr", "Cr", "Cr", "Cr", "Cr", "Cr", "Cr", "Cr", "Cr", "Cr"], "positions_angstrom": [[-9.627, 4.029, 6.962], [-4.192, 4.029, 6.962], [-15.062, 4.029, 6.962], [-8.678, 5.152, 5.887], [-3.243, 5.152, 5.887], [-14.113, 5.152, 5.887], [-10.575, 2.871, 5.948], [-5.14, 2.871, 5.948], [-16.01, 2.871, 5.948], [-7.053, 1.205, 6.636], [-1.618, 1.205, 6.636], [-12.488, 1.205, 6.636], [-12.353, 3.98, 5.5], [-6.918, 3.98, 5.5], [-1.484, 3.98, 5.5], [-5.636, 5.275, 7.498], [-0.201, 5.275, 7.498], [-11.071, 5.275, 7.498], [-8.02, 2.97, 7.484], [-2.585, 2.97, 7.484], [-13.454, 2.97, 7.484], [-9.726, 3.884, 9.1], [-4.291, 3.884, 9.1], [-15.161, 3.884, 9.1], [-9.244, 1.133, 9.268], [-3.81, 1.133, 9.268], [-14.679, 1.133, 9.268], [-10.811, 0.085, 9.435], [-5.376, 0.085, 9.435], [-16.246, 0.085, 9.435], [-8.075, 2.81, 9.454], [-2.64, 2.81, 9.454], [-13.51, 2.81, 9.454], [-6.566, 1.579, 9.598], [-1.131, 1.579, 9.598], [-12.001, 1.579, 9.598], [-6.96, 4.309, 9.819], [-1.525, 4.309, 9.819], [-12.394, 4.309, 9.819], [-8.126, 0.162, 11.366], [-2.691, 0.162, 11.366], [-13.561, 0.162, 11.366], [-5.452, 2.945, 11.358], [-0.018, 2.945, 11.358], [-10.887, 2.945, 11.358], [-10.468, 5.394, 11.372], [-5.033, 5.394, 11.372], [-15.902, 5.394, 11.372], [-8.55, 2.685, 11.369], [-3.115, 2.685, 11.369], [-13.985, 2.685, 11.369], [-7.011, 4.342, 13.015], [-1.576, 4.342, 13.015], [-12.446, 4.342, 13.015], [-6.576, 1.59, 13.015], [-1.141, 1.59, 13.015], [-12.01, 1.59, 13.015], [-8.152, 2.752, 13.304], [-2.717, 2.752, 13.304], [-13.587, 2.752, 13.304], [-10.87, 0.0, 13.304], [-5.435, 0.0, 13.304], [0.0, 0.0, 13.304], [-9.274, 1.158, 13.596], [-3.873, 1.159, 13.577], [-14.71, 1.143, 13.498], [-9.745, 3.91, 13.609], [-4.281, 3.923, 13.618], [-15.168, 3.91, 13.63], [-8.224, 5.331, 15.284], [-2.703, 5.489, 15.242], [-13.681, 5.421, 15.278], [-10.896, 2.609, 15.239], [-5.42, 2.676, 15.268], [-16.254, 2.638, 15.313], [-5.828, 0.059, 15.263], [-0.223, 0.22, 15.279], [-11.184, 0.185, 15.242], [-7.793, 2.884, 15.248], [-2.416, 2.678, 15.266], [-13.332, 2.652, 15.293], [-9.71, 3.955, 16.847], [-4.334, 3.962, 16.951], [-15.173, 3.97, 17.015], [-9.325, 1.163, 17.214], [-3.894, 1.24, 17.246], [-14.793, 1.231, 17.391], [-10.951, 5.422, 17.143], [-5.394, 5.542, 17.15], [-16.349, 5.462, 17.217], [-8.168, 2.674, 17.146], [-2.63, 2.802, 17.196], [-13.525, 2.714, 17.254], [-6.564, 1.664, 17.243], [-1.144, 1.682, 17.492], [-11.969, 1.613, 17.464], [-7.074, 4.402, 17.593], [-1.682, 4.467, 17.058], [-12.538, 4.418, 17.11], [-9.667, 3.592, 20.482], [-4.143, 4.693, 20.437], [-15.024, 4.146, 20.341], [-4.44, 1.844, 19.841], [-15.114, 1.424, 19.736], [-9.456, 1.067, 19.826], [-10.891, 4.983, 19.183], [-5.568, 5.534, 19.166], [-16.589, 5.114, 19.222], [-8.194, 2.835, 19.159], [-2.79, 3.306, 19.226], [-13.47, 3.161, 19.226], [-8.038, 5.146, 20.879], [-2.252, 5.558, 21.367], [-13.445, 5.783, 20.614], [-5.884, 3.303, 20.869], [-0.334, 2.615, 20.804], [-11.696, 2.848, 21.393], [-6.949, 4.254, 19.664], [-1.43, 4.039, 20.352], [-12.339, 4.367, 20.262], [-17.143, 5.585, 22.856], [-13.135, 5.636, 22.659], [-9.088, 5.575, 22.759], [-21.304, 5.652, 23.01], [-17.194, 8.348, 22.791], [-13.174, 8.393, 22.836], [-9.009, 8.329, 23.045], [-21.228, 8.405, 22.748], [-19.278, 6.925, 22.743], [-15.157, 7.013, 22.92], [-11.018, 7.051, 22.763], [-7.009, 6.998, 22.891], [-19.229, 4.246, 22.858], [-15.157, 4.259, 23.005], [-11.084, 4.235, 22.824], [-7.009, 4.246, 22.673], [-19.227, 5.617, 24.975], [-15.158, 5.627, 24.97], [-11.098, 5.623, 24.918], [-7.032, 5.612, 24.958], [-19.234, 8.36, 24.93], [-15.158, 8.367, 24.98], [-11.099, 8.368, 24.974], [-6.981, 8.372, 24.965], [-17.219, 6.994, 24.947], [-13.107, 6.991, 24.927], [-9.059, 6.974, 24.973], [-21.263, 7.008, 24.964], [-17.211, 4.239, 24.965], [-13.106, 4.248, 24.95], [-9.043, 4.252, 24.963], [-21.282, 4.23, 24.956], [-17.201, 5.618, 27.07], [-13.125, 5.618, 27.07], [-9.049, 5.618, 27.07], [-21.278, 5.618, 27.07], [-17.201, 8.37, 27.07], [-13.125, 8.37, 27.07], [-9.049, 8.37, 27.07], [-21.278, 8.37, 27.07], [-19.239, 6.994, 27.07], [-15.163, 6.994, 27.07], [-11.087, 6.994, 27.07], [-7.011, 6.994, 27.07], [-19.239, 4.243, 27.07], [-15.163, 4.243, 27.07], [-11.087, 4.243, 27.07], [-7.011, 4.243, 27.07], [-19.239, 5.618, 29.153], [-15.163, 5.618, 29.153], [-11.087, 5.618, 29.153], [-7.011, 5.618, 29.153], [-19.239, 8.37, 29.153], [-15.163, 8.37, 29.153], [-11.087, 8.37, 29.153], [-7.011, 8.37, 29.153], [-17.201, 6.994, 29.153], [-13.125, 6.994, 29.153], [-9.049, 6.994, 29.153], [-21.278, 6.994, 29.153], [-17.201, 4.243, 29.153], [-13.125, 4.243, 29.153], [-9.049, 4.243, 29.153], [-21.278, 4.243, 29.153]]}, "notes_on_the_results": {"warnings": ["The film wasn't laid on the reconstruction whose surface energy is given, but on a costlier one. On the lower one its height, its structure and any barrier could differ a good deal.", "To fit the cell, the film's area is reduced by over 5%. The metal's surface energy is that strained film's. The comparison with measurements used unstrained ones, so it doesn't test this one."], "why_null": "Values of work_of_adhesion_J_per_m2, work_to_part_J_per_m2, work_to_part_before_sides_relax_J_per_m2, work_to_part_by_PET_MAD_J_per_m2, given_back_as_sides_relax_J_per_m2, contact_angle_degrees, electron_barrier_with_HSE06_edges_eV and barrier_range_over_the_middle_atoms_eV that aren't known to be sound are left out."}, "run_times": ["search of a film's placings with PET-MAD (184 atoms): 383 s on 16 vCPUs (AMD EPYC).", "r²SCAN+rVV10 relaxation of a slab in our DFT code (184 atoms): 2,619 s on 60 vCPUs (AMD EPYC).", "r²SCAN+rVV10 relaxation of a slab in our DFT code, 5 runs (64 to 120 atoms): 130 to 2,217 s each on 16 vCPUs (AMD EPYC, Intel Xeon).", "r²SCAN+rVV10 levels of a slab in our DFT code (184 atoms): 269 s on 60 vCPUs (AMD EPYC).", "r²SCAN+rVV10 relaxation of a metal's crystal and slab in our DFT code, 2 runs (16 atoms): 45 to 175 s each on 16 vCPUs (AMD EPYC, Intel Xeon)."]}